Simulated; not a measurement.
{"material": "amorphous Tm₀.₈Y₀.₂O₁.₅ on monolayer WS₂", "family": "amorphous insulators on monolayer channels", "design": {"channel": "WS2", "host": "Tm", "guest": "Y", "share": 0.2, "nitrogen": 0}, "what": "one cell of amorphous Tm₀.₈Y₀.₂O₁.₅", "formula": "Tm32Y8O60", "method": "Quenched from the melt with the learned potential PET-MAD, which also gave the vibrations, and relaxed with its cell in r²SCAN (our DFT code). The gap with vibrations is from one snapshot, so its difference from the gap at rest is noisy. A gap is at Γ. It passes over one filled level for every 20 anions, and up to as many empty ones that are spread over fewer than ten atoms. The optical permittivity is from r²SCAN in VASP.", "check_against_measurements": {"summary": "This method failed its check, against 20 barriers for holes by photoemission on MoS₂ and WS₂ of one or more layers. A change of insulator was 1.31 eV off (root mean square), where 0.5 was allowed and predicting no change gives 1.28. The values were 1.0 eV off, and the worst, one each of TiO₂ and ZnO, 2.5 eV. Three changes of channel on silica were 0.95 eV off, against 0.57. Six conduction edges by internal photoemission were from 0.4 eV too low to 1.4 eV too high. These figures are from before hydrogen was tethered to the anions in the melt. The channel's gap, which the barrier for electrons subtracts, is unchecked, as are the density, the permittivity and the bonds.", "properties": {}}, "known_limit": "Where our DFT code holds a lanthanide's 4f shell in the core, it uses pslibrary's PAW files with an added f projector. That projector was set by agreement with VASP, so a repeat in VASP isn't wholly independent.", "caveats": ["The learned potential treated Tm as Lu. DFT has Tm with its 4f shell in the core, so the edges leave out any 4f levels.", "By our own rule, a cell is partly crystallised if its cations' strongest Bragg peak is over half a perfect crystal's. Glassy ones have 0.15 to 0.4 of it, and some lie between.", "The hybrid's gaps of these glasses can miss those of real films by about 2 eV either way. Silica's is 9.9 eV against a measured 8.9 (Afanas'ev and Stesmans, 2000)."], "quench_ps": 13.8, "partly_crystallised": false, "density_g_cm3": 8.1, "optical_permittivity_zz": 3.712, "gap_ev": {"r2scan": 3.994, "hse06": 4.986, "dielectric_dependent_pbe0": 5.899, "dielectric_dependent_pbe0_with_vibrations": 5.596}, "cations": {"Tm": {"anions_around": 6.125, "median_bond_angstrom": 2.233}, "Y": {"anions_around": 6.25, "median_bond_angstrom": 2.279}}, "largest_force_left_ev_angstrom": 0.012, "structure_from_learned_potential": {"lattice_angstrom": [[11.288, 0.0, 0.0], [0.0, 11.288, 0.0], [0.0, 0.0, 11.288]], "sites_fractional": [["Tm", 0.6853, 0.1951, 0.5353], ["Tm", 0.0549, 0.9021, 0.5355], ["Tm", 0.5555, 0.919, 0.5134], ["Tm", 0.1966, 0.5458, 0.1764], ["Tm", 0.8084, 0.9237, 0.7123], ["O", 0.4423, 0.1923, 0.7333], ["O", 0.164, 0.7526, 0.5003], ["Tm", 0.346, 0.3162, 0.0572], ["O", 0.1579, 0.3521, 0.6184], ["O", 0.399, 0.1649, 0.167], ["O", 0.8113, 0.7027, 0.8622], ["O", 0.4568, 0.4197, 0.9453], ["O", 0.4727, 0.4065, 0.4535], ["Tm", 0.5791, 0.5153, 0.3442], ["O", 0.1857, 0.3447, 0.1552], ["O", 0.3792, 0.6276, 0.55], ["O", 0.6696, 0.815, 0.6319], ["O", 0.8711, 0.2703, 0.5892], ["Tm", 0.5458, 0.5321, 0.0716], ["O", 0.0162, 0.5903, 0.1915], ["Y", 0.8577, 0.1925, 0.7725], ["O", 0.9146, 0.7914, 0.6222], ["Tm", 0.7385, 0.2679, 0.0354], ["O", 0.4032, 0.7214, 0.8125], ["Tm", 0.2924, 0.4326, 0.5061], ["O", 0.6846, 0.9258, 0.8638], ["Tm", 0.3219, 0.5429, 0.8525], ["Tm", 0.0639, 0.4431, 0.763], ["O", 0.9388, 0.8249, 0.3882], ["O", 0.7189, 0.4621, 0.0411], ["O", 0.6735, 0.8354, 0.3792], ["O", 0.5859, 0.1761, 0.9495], ["O", 0.6908, 0.9349, 0.141], ["Y", 0.9987, 0.725, 0.7804], ["O", 0.9057, 0.5259, 0.697], ["Tm", 0.5276, 0.5214, 0.6167], ["Tm", 0.2949, 0.0355, 0.0663], ["Y", 0.1095, 0.0161, 0.8176], ["O", 0.4275, 0.899, 0.1575], ["O", 0.6653, 0.5816, 0.5036], ["Tm", 0.8095, 0.4467, 0.5451], ["O", 0.7921, 0.0841, 0.409], ["O", 0.2105, 0.3948, 0.9025], ["O", 0.9473, 0.9071, 0.8575], ["O", 0.3102, 0.2382, 0.4177], ["Tm", 0.8243, 0.9519, 0.9951], ["Tm", 0.3207, 0.7202, 0.383], ["Tm", 0.7879, 0.7258, 0.4916], ["O", 0.3166, 0.6055, 0.0381], ["O", 0.7506, 0.3263, 0.8484], ["Tm", 0.1676, 0.19, 0.3024], ["O", 0.4363, 0.9422, 0.6673], ["O", 0.9235, 0.9144, 0.1466], ["Tm", 0.4824, 0.2511, 0.3234], ["O", 0.5264, 0.1078, 0.463], ["O", 0.149, 0.0547, 0.4562], ["O", 0.2107, 0.535, 0.368], ["O", 0.1885, 0.7386, 0.246], ["O", 0.6618, 0.188, 0.1974], ["Tm", 0.5321, 0.0408, 0.8025], ["Tm", 0.7985, 0.5128, 0.8656], ["Y", 0.0497, 0.2972, 0.0045], ["O", 0.9697, 0.4546, 0.9323], ["O", 0.5529, 0.7156, 0.0163], ["O", 0.4353, 0.9745, 0.9461], ["O", 0.6134, 0.5465, 0.7887], ["Tm", 0.0505, 0.658, 0.3754], ["Tm", 0.5539, 0.0571, 0.0987], ["Tm", 0.3727, 0.7899, 0.995], ["Y", 0.6187, 0.7394, 0.8291], ["O", 0.4597, 0.6478, 0.2797], ["O", 0.1587, 0.6076, 0.7687], ["O", 0.8896, 0.5699, 0.4161], ["O", 0.3809, 0.426, 0.7042], ["O", 0.9637, 0.0423, 0.6585], ["O", 0.043, 0.2398, 0.8056], ["O", 0.0144, 0.2502, 0.3813], ["O", 0.7009, 0.0861, 0.6846], ["O", 0.1942, 0.8886, 0.9905], ["Tm", 0.0527, 0.1949, 0.5644], ["Tm", 0.8125, 0.9372, 0.2965], ["Tm", 0.2698, 0.262, 0.7686], ["Y", 0.8477, 0.5075, 0.1985], ["O", 0.8676, 0.1356, 0.9676], ["O", 0.3791, 0.8824, 0.462], ["O", 0.6856, 0.6104, 0.2179], ["O", 0.1535, 0.0424, 0.1892], ["O", 0.7308, 0.3663, 0.3749], ["O", 0.146, 0.8626, 0.711], ["Tm", 0.0976, 0.8704, 0.1523], ["Tm", 0.3098, 0.7823, 0.6532], ["O", 0.6442, 0.3602, 0.6226], ["Tm", 0.3319, 0.0718, 0.5356], ["Y", 0.5797, 0.7826, 0.2046], ["Tm", 0.8403, 0.2341, 0.3067], ["Y", 0.5604, 0.331, 0.8037], ["O", 0.2091, 0.1107, 0.6754], ["O", 0.4784, 0.4019, 0.1976], ["O", 0.8963, 0.318, 0.1463], ["O", 0.2384, 0.1691, 0.9488]]}, "structure_after_r2scan": {"lattice_angstrom": [[11.124, 0.008, -0.013], [0.008, 11.494, 0.079], [-0.013, 0.079, 11.347]], "sites_fractional": [["Tm", 0.6903, 0.1999, 0.5371], ["Tm", 0.0615, 0.9019, 0.5317], ["Tm", 0.5648, 0.9252, 0.5104], ["Tm", 0.2102, 0.5433, 0.1785], ["Tm", 0.8077, 0.9275, 0.7099], ["O", 0.4328, 0.1894, 0.7217], ["O", 0.1734, 0.7591, 0.4916], ["Tm", 0.353, 0.3095, 0.0609], ["O", 0.1507, 0.3526, 0.6262], ["O", 0.3889, 0.1602, 0.1831], ["O", 0.8064, 0.6951, 0.8669], ["O", 0.4509, 0.4175, 0.9412], ["O", 0.4742, 0.4166, 0.4457], ["Tm", 0.6013, 0.5073, 0.3333], ["O", 0.1904, 0.3452, 0.1565], ["O", 0.3704, 0.6181, 0.5565], ["O", 0.6708, 0.8148, 0.63], ["O", 0.8737, 0.2712, 0.5978], ["Tm", 0.53, 0.5378, 0.0683], ["O", 0.028, 0.5893, 0.1925], ["Y", 0.8575, 0.189, 0.7805], ["O", 0.9173, 0.7979, 0.6221], ["Tm", 0.7256, 0.2696, 0.0332], ["O", 0.3997, 0.7281, 0.8126], ["Tm", 0.2905, 0.4298, 0.5103], ["O", 0.6798, 0.9236, 0.8606], ["Tm", 0.322, 0.5456, 0.8468], ["Tm", 0.0557, 0.4454, 0.7682], ["O", 0.9494, 0.8276, 0.3844], ["O", 0.7007, 0.4602, 0.0226], ["O", 0.6824, 0.8373, 0.376], ["O", 0.5647, 0.1797, 0.953], ["O", 0.6895, 0.9403, 0.1435], ["Y", 0.9922, 0.7223, 0.7811], ["O", 0.8985, 0.5278, 0.6991], ["Tm", 0.5287, 0.5207, 0.6076], ["Tm", 0.2871, 0.0351, 0.0712], ["Y", 0.1102, 0.0032, 0.816], ["O", 0.4309, 0.8985, 0.1581], ["O", 0.67, 0.58, 0.4955], ["Tm", 0.8147, 0.4459, 0.5455], ["O", 0.7972, 0.0877, 0.4064], ["O", 0.2025, 0.403, 0.9054], ["O", 0.9434, 0.9035, 0.8546], ["O", 0.3113, 0.2473, 0.4285], ["Tm", 0.8193, 0.9449, 0.9946], ["Tm", 0.3346, 0.7048, 0.3809], ["Tm", 0.7935, 0.7261, 0.4933], ["O", 0.3283, 0.6034, 0.0337], ["O", 0.7443, 0.3205, 0.8451], ["Tm", 0.1763, 0.1811, 0.3087], ["O", 0.4359, 0.9524, 0.6625], ["O", 0.9169, 0.8832, 0.1405], ["Tm", 0.4841, 0.2558, 0.329], ["O", 0.5276, 0.1143, 0.4658], ["O", 0.1625, 0.0576, 0.4653], ["O", 0.2154, 0.5344, 0.3703], ["O", 0.2056, 0.7315, 0.239], ["O", 0.6585, 0.189, 0.1984], ["Tm", 0.5274, 0.0425, 0.806], ["Tm", 0.7797, 0.5089, 0.8491], ["Y", 0.0534, 0.3056, 0.0109], ["O", 0.9551, 0.4676, 0.9438], ["O", 0.5546, 0.7215, 0.0151], ["O", 0.4261, 0.9754, 0.9466], ["O", 0.5999, 0.5524, 0.7835], ["Tm", 0.0566, 0.6559, 0.3743], ["Tm", 0.5479, 0.0571, 0.1063], ["Tm", 0.3703, 0.7922, 0.9964], ["Y", 0.6129, 0.742, 0.8262], ["O", 0.4709, 0.6356, 0.2644], ["O", 0.1503, 0.6064, 0.7732], ["O", 0.9058, 0.5777, 0.4465], ["O", 0.3797, 0.4219, 0.7047], ["O", 0.9653, 0.0447, 0.6626], ["O", 0.0376, 0.2496, 0.8215], ["O", 0.0174, 0.2445, 0.3786], ["O", 0.6987, 0.0875, 0.6872], ["O", 0.188, 0.8894, 0.9963], ["Tm", 0.0517, 0.195, 0.5653], ["Tm", 0.8182, 0.9401, 0.2947], ["Tm", 0.2598, 0.266, 0.7784], ["Y", 0.863, 0.5237, 0.1231], ["O", 0.8493, 0.1282, 0.9728], ["O", 0.4069, 0.85, 0.4659], ["O", 0.7047, 0.6081, 0.206], ["O", 0.1409, 0.0389, 0.1935], ["O", 0.7228, 0.3503, 0.3903], ["O", 0.1509, 0.8613, 0.707], ["Tm", 0.0972, 0.8628, 0.1623], ["Tm", 0.318, 0.7854, 0.6421], ["O", 0.6437, 0.3631, 0.6259], ["Tm", 0.343, 0.0953, 0.5609], ["Y", 0.589, 0.7791, 0.2014], ["Tm", 0.8396, 0.2404, 0.3013], ["Y", 0.5492, 0.329, 0.7985], ["O", 0.201, 0.1183, 0.6872], ["O", 0.4818, 0.3965, 0.1924], ["O", 0.8885, 0.3285, 0.1385], ["O", 0.2408, 0.1762, 0.9584]]}, "run_times": ["r²SCAN and HSE06 on the channel in our DFT code, 2 runs (3 to 12 atoms): 22 to 28 s each on 16 vCPUs (AMD EPYC, Intel Xeon).", "melt, quench and vibrations of the glass with PET-MAD, 6 runs (100 atoms): 1,908 to 2,593 s each on 4 vCPUs (AMD EPYC).", "r²SCAN relaxation of the glass in our DFT code, 6 runs (100 atoms): 196 to 420 s each on 16 vCPUs (AMD EPYC).", "levels of the glass in our DFT code, once with HSE06 and twice with dielectric-dependent PBE0, 6 runs (100 atoms): 284 to 430 s each on 16 vCPUs (AMD EPYC, Intel Xeon).", "melt and quench of the film with PET-MAD, 16 runs (122 atoms): 1,305 to 2,441 s each on 4 vCPUs (AMD EPYC).", "relaxation of the sheet on the film with PET-MAD and D3, 16 runs (158 atoms): 362 to 677 s each on 4 vCPUs (AMD EPYC, Intel Xeon).", "r²SCAN+rVV10 relaxation of the stack in our DFT code, 16 runs (158 atoms): 66 to 183 s each on 16 vCPUs (AMD EPYC, Intel Xeon)."]}